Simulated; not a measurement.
{"formula": "IrI4", "space_group": "C2/m", "property": "relaxed structure and formation energy", "method": {"name": "r²SCAN+rVV10", "program": "our DFT code", "known_error": "On layered crystals in our tests, it missed measured formation enthalpies by 0.08 eV per atom and volumes by 1.9% on average. Its competing phases and elements may have used any of our builds. Put on one zero, their energies agreed within 0.13 meV per atom in nine of ten, but about one magnetic run in fifty ended in another state."}, "notes": ["A learned potential took the relaxation's first steps, and DFT finished it. No distortion of lower symmetry was looked for, except any that an order of spins or orbitals brings, so the crystal may be unstable against one.", "The values with spin–orbit coupling rest on a further run, with no atom moved. All the others leave it out. In our tests on six compounds, our DFT code and VASP differed by 0.01 eV per atom on average in the coupling's effect on the formation energy.", "The hull is built from a list of measured and predicted phases of these elements, in the same method. Most of those were relaxed by a learned potential and then loosely by DFT, which in a few left the potential's cell as it was.", "In our tests the cohesive energies of 22 transition metals missed by 0.4 eV per atom on average, and a compound carries its elements' errors in proportion.", "A label such as I1 counts that element's sites, in the structure's order.", "The formation energy is relative to fcc Ir and solid I₂.", "Our list of phases has no other structure of this formula, so none was compared.", "In our tests on compounds of Rh, Ir, Pd, Pt or Au with oxygen or a halogen, the gap in r²SCAN+rVV10 was typically 30 to 50% narrower than HSE06's, which may itself be too wide.", "With spin–orbit coupling a gap in r²SCAN+rVV10 is usually too narrow, so it needn't be nearer the real one than the gap without."], "structure": {"cell": {"a": 6.776, "b": 11.913, "c": 11.243, "beta": 105.22}, "sites": [["Ir", "4g", 0, 0.1658, 0], ["I", "4i", 0.0802, 0, 0.3983], ["I", "4i", 0.2196, 0, 0.1325], ["I", "8j", 0.2375, 0.3197, 0.1401]], "relaxed_in": "r²SCAN+rVV10", "before_relaxation": {"source": "a calculated one from the Alexandria database", "space_group": "C2/m", "cell": {"a": 6.902, "b": 12.111, "c": 11.588, "beta": 101.89}, "sites": [["Ir", "4g", 0, 0.1658, 0], ["I", "4i", 0.0553, 0, 0.3903], ["I", "4i", 0.1973, 0, 0.1283], ["I", "8j", 0.2249, 0.3186, 0.1335]]}}, "values": {"formation_energy_eV_per_atom": -0.104, "energy_above_hull_meV_per_atom": 55, "cohesive_energy_eV_per_atom": 2.79, "band_gap_eV": 1.46, "gap_is_direct": false, "least_direct_gap_eV": 1.62, "density_g_per_cm3": 5.31, "volume_Å3_per_atom": 43.79, "magnetic_order": "none", "formation_energy_with_spin_orbit_eV_per_atom": -0.08, "band_gap_with_spin_orbit_eV": 1.35, "least_direct_gap_with_spin_orbit_eV": 1.51, "dimensions_of_bonding": 2, "is_polar": false, "nearest_neighbours_Å": {"Ir–I": 2.66, "I–I": 2.78}, "neighbours": {"Ir": "6 I (2 at 2.66, 2 at 2.67 and 2 at 2.68 Å) [IrI₆ octahedron, angles 85 to 95°]", "I1": "1 I at 2.78 Å", "I2": "2 Ir at 2.68 Å (95° apart)", "I3": "2 Ir at 2.66 and 2.67 Å (95° apart)"}, "shortest_distances_of_other_pairs_Å": {"Ir–Ir": 3.94}, "lowest_mixture_of_other_formulas": [{"formula": "IrI3", "space_group": "Fddd", "share_of_atoms": 0.8, "formation_energy_eV_per_atom": -0.198, "structure_is_by_analogy": true}, {"formula": "I2", "share_of_atoms": 0.2}], "energy_above_that_mixture_meV_per_atom": 55}, "notes_on_the_results": {"notes": ["Through its 6 I, Ir shares edges with 3 Ir.", "The strongest bonds, judged by their lengths, form layers and separate I₂ groups, and the shortest contact between those is I–I at 3.36 Å.", "No moments survive from a start with parallel spins.", "The band gap is indirect, from the zone-boundary point k = (0, 1, 0.5) to a point near k = (0.38, 0, −0.53). The least direct gap lies at a point near k = (0, 0.85, 0.5). Here k is in the reciprocal axes of the conventional cell."]}, "run_times": {"relaxation_and_ground_state": ["The learned potential PET-MAD, first guess at the structure, which DFT may not use (10 atoms): 14 s on 4 vCPUs (AMD EPYC).", "Our DFT code, r²SCAN+rVV10 single point, 2 runs (10 atoms): 15 s (18 k-points) and 32 s (24 k-points, spin-polarised) on 4 vCPUs (Intel Xeon).", "Our DFT code, r²SCAN+rVV10 relaxation, 3 runs (10 atoms): from 7 s (24 k-points, 2 steps) to 23 s (24 k-points, 9 steps) on 16 vCPUs, summing to 42 s.", "Our DFT code, r²SCAN+rVV10 single point with band energies, 2 runs (10 atoms, 24 k-points): 14 s (bands at 40 k-points) and 19 s (bands at 67 k-points) on 16 vCPUs (Intel Xeon).", "Our DFT code, r²SCAN+rVV10 single point with band energies (10 atoms, 24 k-points, bands at 23 k-points): 38 s on 4 vCPUs (Intel Xeon).", "Our DFT code, r²SCAN+rVV10+SOC single point with band energies, 2 runs (10 atoms, 18 k-points): 9 s (bands at 11 k-points) and 24 s (with a search for the band edges over many further k-points) on 16 vCPUs.", "Together these used 35 vCPU-minutes."]}}